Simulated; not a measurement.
{"formula": "GaNb(PO4)2(SO4)", "space_group": "Cc", "property": "orbital make-up of the electronic states", "method": {"name": "r²SCAN, with Löwdin's projections of the states", "program": "our DFT code", "known_error": "In our tests on 61 crystals, our DFT code and VASP agreed within 0.05 eV on a centre and 1 point on a share nine times in ten, but another choice of orbitals often changes a share by 10 to 60% of itself, and typically moves a centre by 0.1 eV, or by 0.3 for an early metal's d and 0.7 for a metal's p."}, "notes": ["Our DFT code projects the states on free atoms' orbitals, made orthogonal by Löwdin's method, and our own script averages over energy, so counts and shares are approximate.", "A shell's centre is the mean energy of the middle 80% of its filled states, over all its element's atoms, and its marks are the means around their 10% and 90% points. Its count includes its share of the bonds, so a formally empty shell has one too.", "What a shell has below the lowest energy that is counted, as in the 2s bands of N, O and F, is left out, so its count can be short.", "Energies are from the valence-band top, and states are counted down to −12 eV, or −17 for Ga 4s. A shell may have gaps between its marks, so its centre is a mean and needn't be a level. Weight in a distant band can pull a mark far out, and the centre too.", "The shares of the highest filled and the lowest empty state are means over any states that are degenerate with them. Those within 0.3 eV can differ, since a flatter band nearby can outweigh that state.", "The rest of the states lies in shells that aren't named, such as most elements' outer s, or in no orbital, as between the atoms. Most metals' empty p shells aren't projected on, so their neighbours' counts and shares take in part of that weight.", "The remaining notes are on the crystal's structure and ground state.", "In a wide-gap oxide of Ti, V, Nb, Ta, Mo or W, the gap in r²SCAN is typically 0 to 15% below the measured edge of absorption, by our tests."], "structure": {"cell": {"a": 14.793, "b": 8.553, "c": 8.835, "beta": 124.46}, "sites": [["Ga", "4a", -0.0067, 0.2482, -0.0013], ["Nb", "4a", 0.2157, 0.2589, 0.644], ["P", "4a", 0.0944, 0.4709, 0.8119], ["P", "4a", 0.4637, 0.4081, 0.8041], ["S", "4a", 0.2527, 0.1081, 0.3243], ["O", "4a", 0.0393, 0.3662, 0.8701], ["O", "4a", 0.0178, 0.4278, 0.1504], ["O", "4a", 0.0705, 0.1703, 0.4668], ["O", "4a", 0.1493, 0.1725, 0.1762], ["O", "4a", 0.1833, 0.427, 0.4768], ["O", "4a", 0.1658, 0.3689, 0.7686], ["O", "4a", 0.2692, 0.1291, 0.5046], ["O", "4a", 0.2532, 0.0656, 0.8017], ["O", "4a", 0.3413, 0.1763, 0.32], ["O", "4a", 0.3668, 0.3268, 0.7998], ["O", "4a", 0.4642, 0.4202, 0.3368], ["O", "4a", 0.4488, 0.3765, 0.6237]], "relaxed_in": "r²SCAN", "starting_structure": "a calculated one from the Materials Project"}, "values": {"filled_shells": {"Ga 4s": {"electrons_per_atom": 0.5, "centre_eV": -8.33, "lower_mark_eV": -10.3, "upper_mark_eV": -4.6}, "Ga 4p": {"electrons_per_atom": 0.8, "centre_eV": -5.95, "lower_mark_eV": -8.8, "upper_mark_eV": -2.5}, "Nb 4d": {"electrons_per_atom": 2.5, "centre_eV": -4.86, "lower_mark_eV": -8.8, "upper_mark_eV": -1.7}, "P 3p": {"electrons_per_atom": 1.0, "centre_eV": -5.1, "lower_mark_eV": -7.2, "upper_mark_eV": -2.0}, "S 3p": {"electrons_per_atom": 1.2, "centre_eV": -6.81, "lower_mark_eV": -8.3, "upper_mark_eV": -3.6}, "O 2p": {"electrons_per_atom": 4.9, "centre_eV": -3.08, "lower_mark_eV": -7.3, "upper_mark_eV": -0.6}}, "shares_within_0.3_eV_of_the_valence_band_top_percent": {"O 2p": 97, "Nb 4d": 1, "the rest": 2}, "shares_within_0.3_eV_of_the_conduction_band_bottom_percent": {"Nb 4d": 68, "O 2p": 23, "P 3p": 2, "S 3p": 1, "the rest": 6}, "shares_of_the_highest_filled_state_percent": {"O 2p": 97, "Nb 4d": 1, "the rest": 2}, "shares_of_the_lowest_empty_state_percent": {"Nb 4d": 68, "O 2p": 21, "P 3p": 4, "S 3p": 1, "the rest": 7}}, "ground_state": {"method": "r²SCAN", "program": "our DFT code", "energy_above_hull_meV_per_atom": 23, "magnetic_order": "none"}, "run_times": {"this_property": ["Our DFT code, r²SCAN single point with density of states (34 atoms, 4×4×4 k-mesh, 9×9×9 k-mesh for the density of states): 3.6 min on 16 vCPUs (AMD EPYC)."]}}